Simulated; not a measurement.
{"formula": "Li2CuW2O8", "space_group": "P-1", "property": "infrared spectrum", "method": {"name": "r²SCAN, from the harmonic vibrations at Γ and the Born charges, with those charges from Berry phases, and with the electronic permittivity in HSE06", "program": "dft", "known_error": "In our tests of r²SCAN on 200 measured infrared and Raman lines of 41 crystals, half of the frequencies were within 1.6% and nine in ten within 7%, soft ones worst, but no intensity was compared with a measurement; none of those tests was on a magnet."}, "notes": ["In our tests HSE06's electronic permittivity was 5% below the measured one in MnO, and 7 to 25% below PBEsol+U's in four oxides.", "By symmetry, the optical modes are 18Ag, seen in Raman spectra alone; and 18Au, seen in infrared spectra alone.", "Only a few kinds of bond are examined in naming a mode's motion, so it may also stretch others.", "The lines are at their harmonic, transverse frequencies. Stability away from Γ wasn't calculated. Intensities are areas, averaged over directions and for a mole of the formula as it's written. A relative one has the largest as 100, and is null where symmetry forbids the line. Only the main shares of the kinetic energy are given.", "The values leave out spin–orbit coupling.", "The remaining notes are on the crystal's structure and ground state.", "r²SCAN can choose the wrong magnetic order, or give one to a crystal that really has none."], "caution": "The crystal's structure or ground state is in some doubt; see the notes after the results.", "values": {"infrared_active_lines": 18, "strongest_line_cm-1": 555, "its_intensity_km_per_mol": 3174, "total_intensity_km_per_mol": 12069, "highest_polar_longitudinal_frequency_cm-1": 956, "lines": [{"frequency_cm-1": 101, "symmetry": "Au", "relative_intensity": 4, "raman_active": false, "kinetic_energy": "Cu 83%"}, {"frequency_cm-1": 117, "symmetry": "Ag", "relative_intensity": null, "raman_active": true, "kinetic_energy": "W 84%"}, {"frequency_cm-1": 123, "symmetry": "Ag", "relative_intensity": null, "raman_active": true, "kinetic_energy": "W 80%, O 19%"}, {"frequency_cm-1": 168, "symmetry": "Au", "relative_intensity": 0, "raman_active": false, "kinetic_energy": "O 46%, Cu 36%"}, {"frequency_cm-1": 171, "symmetry": "Ag", "relative_intensity": null, "raman_active": true, "kinetic_energy": "O 87%"}, {"frequency_cm-1": 185, "symmetry": "Au", "relative_intensity": 9, "raman_active": false, "kinetic_energy": "O 50%, Cu 41%"}, {"frequency_cm-1": 212, "symmetry": "Ag", "relative_intensity": null, "raman_active": true, "kinetic_energy": "W 78%, O 17%"}, {"frequency_cm-1": 249, "symmetry": "Au", "relative_intensity": 11, "raman_active": false, "kinetic_energy": "O 55%, Cu 22%"}, {"frequency_cm-1": 254, "symmetry": "Ag", "relative_intensity": null, "raman_active": true, "kinetic_energy": "O 94%"}, {"frequency_cm-1": 258, "symmetry": "Ag", "relative_intensity": null, "raman_active": true, "kinetic_energy": "O 91%"}, {"frequency_cm-1": 271, "symmetry": "Au", "relative_intensity": 18, "raman_active": false, "kinetic_energy": "O 82%"}, {"frequency_cm-1": 294, "symmetry": "Au", "relative_intensity": 0, "raman_active": false, "kinetic_energy": "Li 43%, O 31%"}, {"frequency_cm-1": 313, "symmetry": "Au", "relative_intensity": 6, "raman_active": false, "kinetic_energy": "O 70%, Li 16%"}, {"frequency_cm-1": 320, "symmetry": "Ag", "relative_intensity": null, "raman_active": true, "kinetic_energy": "O 66%, Li 23%"}, {"frequency_cm-1": 329, "symmetry": "Au", "relative_intensity": 26, "raman_active": false, "kinetic_energy": "Li 55%, O 39%"}, {"frequency_cm-1": 346, "symmetry": "Ag", "relative_intensity": null, "raman_active": true, "kinetic_energy": "Li 70%, O 28%"}, {"frequency_cm-1": 350, "symmetry": "Au", "relative_intensity": 16, "raman_active": false, "kinetic_energy": "O 78%"}, {"frequency_cm-1": 369, "symmetry": "Ag", "relative_intensity": null, "raman_active": true, "kinetic_energy": "Li 72%, O 28%"}, {"frequency_cm-1": 374, "symmetry": "Au", "relative_intensity": 24, "raman_active": false, "kinetic_energy": "Li 61%, O 37%"}, {"frequency_cm-1": 392, "symmetry": "Au", "relative_intensity": 5, "raman_active": false, "kinetic_energy": "Li 60%, O 19%, Cu 17%"}, {"frequency_cm-1": 399, "symmetry": "Ag", "relative_intensity": null, "raman_active": true, "kinetic_energy": "Li 63%, O 33%"}, {"frequency_cm-1": 409, "symmetry": "Ag", "relative_intensity": null, "raman_active": true, "kinetic_energy": "O 62%, Li 36%"}, {"frequency_cm-1": 418, "symmetry": "Ag", "relative_intensity": null, "raman_active": true, "kinetic_energy": "O 88%"}, {"frequency_cm-1": 423, "symmetry": "Au", "relative_intensity": 16, "raman_active": false, "kinetic_energy": "O 77%, Li 17%"}, {"frequency_cm-1": 458, "symmetry": "Au", "relative_intensity": 7, "raman_active": false, "kinetic_energy": "O 85%"}, {"frequency_cm-1": 471, "symmetry": "Ag", "relative_intensity": null, "raman_active": true, "kinetic_energy": "O 96%"}, {"frequency_cm-1": 476, "symmetry": "Au", "relative_intensity": 10, "raman_active": false, "kinetic_energy": "O 83%", "motion": "stretches W–O"}, {"frequency_cm-1": 555, "symmetry": "Au", "relative_intensity": 100, "raman_active": false, "kinetic_energy": "O 92%", "motion": "stretches W–O"}, {"frequency_cm-1": 556, "symmetry": "Ag", "relative_intensity": null, "raman_active": true, "kinetic_energy": "O 99%", "motion": "stretches W–O"}, {"frequency_cm-1": 651, "symmetry": "Ag", "relative_intensity": null, "raman_active": true, "kinetic_energy": "O 97%", "motion": "stretches W–O"}, {"frequency_cm-1": 721, "symmetry": "Ag", "relative_intensity": null, "raman_active": true, "kinetic_energy": "O 93%", "motion": "stretches W–O"}, {"frequency_cm-1": 731, "symmetry": "Au", "relative_intensity": 42, "raman_active": false, "kinetic_energy": "O 92%", "motion": "stretches W–O"}, {"frequency_cm-1": 769, "symmetry": "Au", "relative_intensity": 70, "raman_active": false, "kinetic_energy": "O 93%", "motion": "stretches W–O"}, {"frequency_cm-1": 780, "symmetry": "Ag", "relative_intensity": null, "raman_active": true, "kinetic_energy": "O 92%", "motion": "stretches W–O"}, {"frequency_cm-1": 895, "symmetry": "Au", "relative_intensity": 15, "raman_active": false, "kinetic_energy": "O 98%", "motion": "stretches W–O"}, {"frequency_cm-1": 895, "symmetry": "Ag", "relative_intensity": null, "raman_active": true, "kinetic_energy": "O 96%", "motion": "stretches W–O"}]}, "structure": {"cell": {"a": 4.992, "b": 5.451, "c": 5.873, "alpha": 71.35, "beta": 85.11, "gamma": 66.62}, "sites": [["Li", "2i", 0.4394, 0.0782, 0.2272], ["Cu", "1a", 0, 0, 0], ["W", "2i", 0.2243, 0.5395, 0.6616], ["O", "2i", 0.1599, 0.2926, 0.4309], ["O", "2i", 0.223, 0.229, 0.9102], ["O", "2i", 0.2603, 0.7511, 0.8234], ["O", "2i", 0.3549, 0.721, 0.3556]], "relaxed_in": "r²SCAN", "starting_structure": "a measured one from the Crystallography Open Database"}, "ground_state": {"method": "r²SCAN", "program": "dft", "energy_above_hull_meV_per_atom": 0, "magnetic_order": "antiferromagnetic"}, "notes_on_the_results": {"notes": ["The Born charges, as means over directions and each element's atoms, are 1.27 for Li, 2.47 for Cu, 5.95 for W and −2.11 for O. A line's dipole needn't follow from the mean Born charges, since their principal values run from 1.69 to 3.16 for Cu, from 4.80 to 7.22 for W and from −4.27 to −0.86 for O.", "The remaining notes are on the crystal's structure and ground state.", "Without a U, the gap in r²SCAN of a compound with moments on an open d shell can be several times too narrow."]}, "run_times": {"this_property": ["r²SCAN finite-difference Γ-point phonons with their ground state (26 atoms, 64 k-points, spin-polarised): 11 min on 16 vCPUs (Intel Xeon).", "r²SCAN single point with Berry-phase polarisation, 40 runs (26 atoms, 90 k-points, spin-polarised): 17 to 75 s each on 16 vCPUs (Intel Xeon), summing to 33 min.", "HSE06 single point (26 atoms, 18 k-points, spin-polarised): 62 s on 16 vCPUs (Intel Xeon).", "HSE06 DFPT permittivity and Born charges with their ground state (26 atoms, 18 k-points, further k-points of its own for the field's response, spin-polarised): 5.8 min on 32 vCPUs (Intel Xeon).", "Together these used 15 vCPU-hours."]}}